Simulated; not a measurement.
{"formula": "K2Ti6O13", "space_group": "C2/m", "property": "phonon spectrum", "method": {"name": "harmonic phonons by finite displacements in r²SCAN", "program": "The DFT code for the forces and phonopy 4.13 for the interpolation, with our own scripts for the force constants and sums", "known_error": "In our tests of r²SCAN on insulators without moments, the highest optical frequency at Γ, without any longitudinal shift, was typically 1.3% from the measured one (91 crystals) and the entropy at 298 K 1.2% (62), with nine in ten within about 6 and 4%, but one soft polar mode was 30% too low."}, "notes": ["The force constants are from frozen waves at 6 distinct wavevectors, on a superlattice that is at least 7 Å across.", "The LO–TO splitting is from Born charges and ε∞ found by perturbation theory with r²SCAN.", "The optical frequencies at Γ are without the shift of the longitudinal modes.", "The sums over the modes are given whether or not the crystal survives to each temperature, and leave out anharmonicity and thermal expansion.", "An instability between the calculated wavevectors could be missed, as could a weak one to a uniform strain.", "The Debye temperature is that of a Debye spectrum with the same mean frequency, and can lie far from the usual one, which rests on the sound waves.", "The dispersion's lines are in the reciprocal axes of the conventional cell, and run from Γ up to the wave that doubles the primitive cell. A point with * is interpolated, which is least sure for the lowest branches, and can make a real mode imaginary. At ζ = 0 the longitudinal modes have their shift for that direction. On a superlattice under 10 Å across, a low mode with * can be off by half or more, as one was in our test of HfVGe. Here the interpolation may well make the lowest modes too soft.", "Wavevectors q are in the reciprocal axes of the conventional cell.", "The remaining notes are on the crystal's structure and ground state.", "In a wide-gap oxide of Ti, V, Nb, Ta, Mo or W, the gap in r²SCAN is typically 0 to 15% below the measured edge of absorption, by our tests."], "caution": "Some of these results are doubtful; see the notes after them.", "values": {"has_imaginary_modes": false, "highest_frequency_cm-1": 955, "optical_frequencies_at_gamma_cm-1": [93, 93, 114, 115, 117, 136, 139, 140, 143, 159, 179, 183, 190, 197, 216, 226, 228, 230, 235, 243, 246, 259, 273, 274, 277, 282, 295, 295, 297, 301, 308, 330, 334, 335, 365, 381, 385, 396, 416, 423, 437, 450, 456, 472, 482, 498, 507, 513, 563, 570, 606, 617, 633, 645, 668, 698, 746, 751, 847, 918], "highest_longitudinal_frequency_at_gamma_cm-1": 955, "frequencies_at_zone_boundary_cm-1": {"q = (0, 0, 1/2)": [54, 74, 78, 88, 89, 99, 128, 136, 142, 148, 149, 156, 157, 168, 183, 183, 191, 197, 218, 227, 236, 237, 250, 255, 262, 265, 268, 273, 290, 301, 302, 302, 311, 312, 319, 356, 362, 364, 385, 391, 419, 423, 442, 446, 451, 472, 488, 490, 519, 523, 560, 574, 579, 609, 610, 624, 632, 697, 718, 791, 813, 864, 951], "q = (1, 0, 0)": [60, 68, 75, 92, 102, 118, 118, 123, 125, 135, 138, 138, 158, 177, 183, 184, 193, 199, 227, 230, 235, 236, 245, 259, 262, 273, 275, 277, 281, 295, 296, 302, 306, 311, 331, 334, 349, 363, 373, 382, 399, 422, 438, 441, 447, 471, 471, 483, 497, 503, 563, 563, 575, 606, 628, 633, 662, 703, 748, 755, 822, 858, 909], "q = (1, 0, 1/2)": [69, 76, 90, 96, 117, 117, 125, 125, 129, 133, 138, 147, 155, 169, 175, 193, 194, 200, 217, 222, 235, 236, 251, 252, 265, 266, 267, 275, 280, 300, 300, 302, 308, 312, 317, 360, 364, 373, 388, 396, 407, 420, 424, 441, 450, 459, 473, 483, 511, 545, 548, 560, 563, 609, 615, 632, 636, 710, 726, 796, 809, 867, 919], "q = (1/2, 1/2, 1/2)": [81, 93, 114, 130, 137, 150, 153, 161, 165, 167, 177, 180, 184, 190, 192, 197, 218, 223, 236, 245, 254, 262, 263, 266, 285, 308, 326, 330, 337, 340, 349, 351, 362, 363, 388, 389, 399, 401, 404, 413, 437, 447, 450, 457, 472, 474, 484, 492, 498, 507, 562, 606, 606, 634, 640, 657, 659, 771, 771, 776, 789, 847, 865], "q = (1/2, 1/2, 0)": [82, 91, 123, 123, 125, 134, 149, 154, 157, 168, 173, 180, 183, 186, 198, 205, 234, 236, 240, 242, 246, 254, 269, 273, 289, 310, 312, 318, 334, 341, 347, 356, 364, 367, 376, 376, 389, 401, 404, 412, 443, 447, 454, 458, 460, 471, 488, 491, 506, 513, 562, 607, 609, 632, 638, 659, 670, 756, 768, 775, 781, 854, 870]}, "dispersion_cm-1": {"(ζ, 0, 0)": {"ζ = 0": [0, 0, 0, 93, 93, 114, 115, 117, 136, 139, 142, 143, 172, 179, 183, 190, 197, 223, 226, 230, 235, 243, 245, 246, 269, 273, 274, 277, 283, 295, 297, 300, 301, 313, 332, 334, 335, 365, 382, 385, 396, 423, 437, 440, 450, 456, 472, 488, 507, 513, 537, 563, 600, 606, 617, 633, 668, 697, 744, 751, 837, 847, 920], "ζ = 1/2*": [39, 42, 70, 87, 100, 102, 118, 124, 131, 136, 137, 155, 156, 178, 180, 183, 198, 219, 228, 230, 233, 236, 244, 250, 268, 272, 273, 275, 284, 295, 296, 301, 304, 310, 332, 334, 345, 363, 379, 383, 396, 423, 438, 438, 450, 466, 472, 487, 496, 510, 550, 563, 588, 606, 624, 633, 665, 700, 747, 752, 828, 854, 915], "ζ = 1": [60, 68, 75, 92, 102, 118, 118, 123, 125, 135, 138, 138, 158, 177, 183, 184, 193, 199, 227, 230, 235, 236, 245, 259, 262, 273, 275, 277, 281, 295, 296, 302, 306, 311, 331, 334, 349, 363, 373, 382, 399, 422, 438, 441, 447, 471, 471, 483, 497, 503, 563, 563, 575, 606, 628, 633, 662, 703, 748, 755, 822, 858, 909]}, "(0, ζ, 0)": {"ζ = 0": [0, 0, 0, 93, 93, 114, 117, 126, 136, 140, 142, 143, 159, 179, 190, 192, 197, 216, 226, 228, 230, 236, 246, 251, 259, 274, 277, 282, 295, 295, 296, 301, 308, 329, 330, 334, 335, 365, 381, 385, 396, 416, 437, 450, 456, 472, 482, 498, 507, 513, 563, 570, 606, 617, 633, 645, 668, 698, 746, 751, 800, 847, 918], "ζ = 1/2*": [82, 91, 121, 123, 126, 135, 149, 150, 164, 169, 174, 177, 181, 188, 189, 215, 231, 237, 241, 241, 245, 254, 267, 275, 289, 311, 311, 318, 334, 340, 349, 356, 364, 366, 373, 379, 390, 402, 404, 411, 442, 448, 453, 456, 462, 477, 480, 495, 503, 514, 562, 607, 609, 632, 638, 659, 670, 756, 768, 775, 781, 854, 869], "ζ = 1": [60, 68, 75, 92, 102, 118, 118, 123, 125, 135, 138, 138, 158, 177, 183, 184, 193, 199, 227, 230, 235, 236, 245, 259, 262, 273, 275, 277, 281, 295, 296, 302, 306, 311, 331, 334, 349, 363, 373, 382, 399, 422, 438, 441, 447, 471, 471, 483, 497, 503, 563, 563, 575, 606, 628, 633, 662, 703, 748, 755, 822, 858, 909]}, "(0, 0, ζ)": {"ζ = 0": [0, 0, 0, 93, 98, 114, 115, 117, 136, 139, 140, 143, 159, 179, 183, 190, 197, 216, 226, 230, 235, 243, 246, 258, 270, 273, 274, 277, 295, 295, 297, 301, 306, 327, 334, 335, 364, 365, 385, 396, 397, 423, 437, 450, 456, 472, 481, 492, 507, 513, 563, 570, 591, 606, 617, 633, 649, 668, 741, 751, 847, 854, 950], "ζ = 1/4*": [25, 41, 73, 94, 99, 100, 115, 124, 136, 140, 141, 150, 163, 166, 189, 197, 197, 209, 215, 233, 235, 235, 246, 257, 268, 270, 271, 272, 291, 299, 300, 302, 310, 317, 325, 349, 363, 366, 382, 391, 415, 421, 440, 448, 455, 472, 480, 496, 511, 517, 562, 572, 583, 608, 621, 629, 633, 685, 727, 772, 831, 861, 950], "ζ = 1/2": [54, 74, 78, 88, 89, 99, 128, 136, 142, 148, 149, 156, 157, 168, 183, 183, 191, 197, 218, 227, 236, 237, 250, 255, 262, 265, 268, 273, 290, 301, 302, 302, 311, 312, 319, 356, 362, 364, 385, 391, 419, 423, 442, 446, 451, 472, 488, 490, 519, 523, 560, 574, 579, 609, 610, 624, 632, 697, 718, 791, 813, 864, 951]}}, "density_of_states": {"bin_width_cm-1": 50, "percent_of_modes": [0, 5, 9, 9, 11, 10, 9, 9, 6, 7, 4, 3, 5, 3, 2, 3, 2, 2, 1, 0]}, "mean_frequency_cm-1": 371, "mean_frequency_by_element_cm-1": {"K": 130, "Ti": 319, "O": 431}, "debye_temperature_of_the_mean_frequency_K": 711, "widest_gap_cm-1": 0, "zero_point_energy_meV_per_atom": 68.9, "vibrational_free_energy_meV_per_atom": {"50 K": 69, "100 K": 68, "200 K": 60, "298 K": 44, "600 K": -38, "1000 K": -203}, "vibrational_entropy_J_per_K_mol_atoms": {"50 K": 0.9, "100 K": 4.0, "200 K": 11.6, "298 K": 18.4, "600 K": 33.2, "1000 K": 45.3}, "isochoric_heat_capacity_J_per_K_mol_atoms": {"50 K": 2.3, "100 K": 7.3, "200 K": 14.8, "298 K": 18.8, "600 K": 23.0, "1000 K": 24.2}, "isochoric_specific_heat_at_298_K_J_per_g_K": 0.69, "mean_on_site_force_constant_N_per_m": {"K": 45, "Ti": 376, "O": 214}, "rms_displacement_along_one_axis_at_298_K_Å": null, "rms_displacement_along_one_axis_at_0_K_Å": null, "rms_displacement_by_axis_at_298_K_Å": null}, "measured": ["Measured: heat capacity 416 J/(mol K) (300 K)."], "structure": {"cell": {"a": 15.625, "b": 3.787, "c": 9.138, "beta": 99.81}, "sites": [["K", "4i", 0.4545, 0, 0.2448], ["Ti", "4i", 0.1146, 0, 0.0965], ["Ti", "4i", 0.1709, 0, 0.4376], ["Ti", "4i", 0.2319, 0, 0.7761], ["O", "2a", 0, 0, 0], ["O", "4i", 0.0779, 0, 0.2908], ["O", "4i", 0.1346, 0, 0.6159], ["O", "4i", 0.1669, 0, 0.9157], ["O", "4i", 0.2392, 0, 0.2406], ["O", "4i", 0.2965, 0, 0.5716], ["O", "4i", 0.3581, 0, 0.887]], "relaxed_in": "r²SCAN", "starting_structure": "a measured one from the Crystallography Open Database"}, "ground_state": {"method": "r²SCAN", "program": "dft", "energy_above_hull_meV_per_atom": 0, "magnetic_order": "none"}, "notes_on_the_results": {"notes": ["No mode is imaginary at the wavevectors that were calculated. Between them the interpolation dips to 12i cm⁻¹ in a few modes, which is probably its own error.", "The zone's boundary is listed only where a wave doubles the cell. The softest mode there has 50% of its kinetic energy on Ti, 38% on O and 13% on K, and moves the atoms mostly along a. O moves furthest.", "The spectrum has no gap wider than 6 cm⁻¹.", "The displacements are unsettled and may be far off, and the sums at 50 to 200 K are less sure than the rest, since they rest on the longest waves, which the interpolation makes too soft."]}, "run_times": {"this_property": ["r²SCAN single point (21 atoms, 80 k-points): 29 s on 4 vCPUs (AMD EPYC).", "r²SCAN single point, 176 runs: from 10 s (21 atoms, 80 k-points) to 76 s (42 atoms, 40 k-points) on 16 vCPUs, summing to 79 min.", "r²SCAN DFPT permittivity and Born charges with their ground state (21 atoms, 36 k-points, further k-points of its own for the field's response): 15 s on 16 vCPUs (AMD EPYC).", "phonopy, phonon spectrum and thermal properties from given force constants (21 atoms): 10 s on 4 vCPUs (AMD EPYC).", "phonopy, phonon density of states from given force constants (21 atoms): 4 s on 4 vCPUs (AMD EPYC).", "phonopy, phonon dispersion from given force constants (21 atoms): 2 s on 4 vCPUs (AMD EPYC).", "Together these used 21 vCPU-hours."]}}